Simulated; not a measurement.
{"formula": "RhPdPt2", "space_group": "P4/mmm", "property": "plasma frequency and Fermi velocity", "method": {"name": "r²SCAN", "program": "The DFT code and BoltzTraP2 26.3.1", "known_error": "In our tests on 28 metals, its plasma frequencies missed the measured ones by 13% in the median and were mostly too high, most of all in the magnets Fe and FeSn, at 1.7 and 2.6 times the measured."}, "notes": ["BoltzTraP2 interpolated the bands from 767 irreducible k-points. The sums over the Fermi surface are at 300 K, without spin–orbit coupling. The plasma frequency is Drude's, unscreened. All electrons are taken to have one mean free path λ, which isn't calculated. Correlations that make electrons heavier are left out.", "These are the figures of the magnetic order that is given, and can change much with that order.", "The remaining notes are on the crystal's structure and ground state.", "The magnetic orders were compared without spin–orbit coupling, which is strong on Rh, and can change which is lowest.", "r²SCAN can give a metal moments that are too large, or that the real one lacks, and can choose the wrong order."], "structure": {"cell": {"a": 2.75, "c": 7.875}, "sites": [["Rh", "1a", 0, 0, 0], ["Pd", "1b", 0, 0, 0.5], ["Pt", "2h", 0.5, 0.5, 0.2436]], "relaxed_in": "r²SCAN", "starting_structure": "a calculated one from the Alexandria database"}, "values": {"plasma_frequency_eV": 6.78, "rms_fermi_velocity_1e5_m_per_s": 4.76, "resistivity_times_mean_free_path_1e-16_ohm_m2": 5.89, "lowest_plasma_frequency_eV": 6.08, "highest_plasma_frequency_eV": 7.11, "resistivity_times_mean_free_path_along_best_axis_1e-16_ohm_m2": 5.37, "resistivity_times_mean_free_path_along_worst_axis_1e-16_ohm_m2": 7.3, "spin_polarisation_of_current_percent": 0}, "ground_state": {"method": "r²SCAN", "program": "dft", "energy_above_hull_meV_per_atom": 0, "magnetic_order": "ferromagnetic"}, "notes_on_the_results": {"notes": ["The plasma frequency is 7.11 eV in the ab plane and 6.08 along c, with a root mean square of 6.78.", "The resistivity times λ is 5.37 × 10⁻¹⁶ Ω m² in the ab plane and 7.30 along c, with a harmonic mean of 5.89.", "The mean plasma frequency is 4.78 eV for the majority spin and 4.81 eV for the minority spin, which add in squares. In these sums the two spins have 0.63 and 0.53 states per eV and atom, with root-mean-square velocities of 4.55 and 4.99 × 10⁵ m/s. With one relaxation time, the current's spin polarisation is 0%."]}, "run_times": {"this_property": ["r²SCAN single point with band energies, 5 runs (4 atoms, 3,468 k-points, spin-polarised): from 12 s (bands at 315 k-points) to 16 s (bands at 320 k-points) on 16 vCPUs (AMD EPYC), summing to 74 s.", "BoltzTraP2, band interpolation and Boltzmann transport, 3 runs (4 atoms, 22 bands): from 33 s (315 irreducible k-points) to 49 s (767 irreducible k-points) on 4 vCPUs (Intel Xeon), summing to 2.0 min.", "Together these used 28 vCPU-minutes."]}}